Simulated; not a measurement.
{"formula": "Sr3CaO4", "space_group": "Cmmm", "property": "point defect", "of": {"defect": "Li on Ca's site"}, "method": {"name": "r²SCAN supercell at one k-point, searched from several starting structures in PBEsol, corrected for its size, and set against HSE06's band edges", "program": "VASP 6.6.1, with our DFT code for the band edges and the permittivity, and pydefect 0.10.1 for the correction", "known_error": "Twenty-four acceptors' levels were 0.26 eV from measured ones on average, and mostly too deep, and localised holes were up to 0.8 eV too deep; formation energies were 0.5 eV off for Schottky and Frenkel pairs, nearly all in halides, and a like calculation of neutral oxygen vacancies was 0.8 eV off."}, "notes": ["Charges from +3 to −1 were calculated, in a supercell of 48 atoms whose images lie 9.5 Å apart. There, at one mean-value k-point, away from Γ, VASP relaxed 18 defect structures with PBEsol, and then, with r²SCAN, the best at each charge that the defect held. A relaxation stops, often at its first step in the second functional, once it is predicted to gain under 4 meV more in the first or 8 meV in the second, and that gain is counted. One that runs out of steps may have up to 50 meV left. The size correction (after Kumagai and Oba) uses a static permittivity of 17.9 to 18.6 by axis.", "The remaining notes are on the crystal's structure and ground state.", "The gap in r²SCAN is typically 20 to 30% too narrow, by our tests."], "caution": "Some of these results are doubtful; see the notes after them.", "structure": {"cell": {"a": 7.181, "b": 10.146, "c": 3.587}, "sites": [["Sr", "2a", 0, 0, 0], ["Sr", "4f", 0.25, 0.25, 0.5], ["Ca", "2b", 0.5, 0, 0], ["O", "4h", 0.2589, 0, 0.5], ["O", "4i", 0, 0.2551, 0]], "relaxed_in": "r²SCAN", "starting_structure": "a calculated one from the Alexandria database"}, "values": {"host_band_gap_eV": 4.81, "stable_charges": null, "transition_levels": [{"charges": "+2/+1", "above_valence_band_eV": null, "below_conduction_band_eV": null}, {"charges": "+1/0", "above_valence_band_eV": null, "below_conduction_band_eV": null}, {"charges": "0/-1", "above_valence_band_eV": 0.92, "below_conduction_band_eV": 3.89, "kind": "hole localised at the defect"}], "formation_energy_with_fermi_level_at_valence_band_top_eV": {"+2": 1.34, "+1": null, "0": 1.7, "-1": 2.62}, "formation_energy_with_fermi_level_in_mid_gap_eV": 0.21, "growth_for_these_energies": {"favours_the_defect": "most", "chemical_potentials_from_elements_at_0_K_eV": {"Li": -2.42, "Ca": -5.34}, "in_equilibrium_with": ["the phases into which the crystal would decompose, in its place", "O₂ gas at 1000 K and 1 bar", "solid CaO from the Materials Project", "solid Li₂O from the Materials Project"]}, "unpaired_electrons": {"+2": 1, "+1": 0, "0": 1, "-1": 0}, "capture_of_a_carrier": {"charge_before": 0, "captures": "electron", "zero_phonon_line_eV": 3.89, "relaxation_energy_eV": 0.76, "mean_phonon_energy_meV": 44, "huang_rhys_factor": 17.3, "classical_barrier_to_nonradiative_capture_eV": 3.22, "emission_peak_if_radiative_eV": 3.13, "emission_width_at_300_K_eV": 0.52}}, "ground_state": {"method": "r²SCAN", "program": "our DFT code", "energy_above_hull_meV_per_atom": 27, "magnetic_order": "none"}, "notes_on_the_results": {"notes": ["Aligned by the mean electrostatic potential, HSE06's valence-band top lies 0.75 eV below r²SCAN's, and its conduction-band bottom 0.32 eV above r²SCAN's, whose gap is 3.74 eV with the supercell's settings. Unless it is said below, a deep level stays put while those edges move, so its depth changes by that edge's shift.", "The charges' crossing (+2/−1) lies 0.43 eV above the valence-band top. At the level (0/−1) the hole is localised on a single O (one with 5 Sr neighbours). Its energy is taken from the orbital that it empties, in the distorted cell with that orbital filled, since r²SCAN would spread it out, and moves with the valence-band top from r²SCAN to HSE06.", "At a charge of −1, it has 3 O at 2.16 to 2.28 Å, where Ca had 6 O at 2.49 Å (of which 3 O are now 3.02 to 3.06 Å away), and lies 0.5 Å off the site. At a charge of +2, with one unpaired electron and 88% of the atoms' spin on four O, it has 4 O at 1.96 to 2.30 Å, where Ca had 6 O at 2.49 Å (of which 2 O are now 3.06 to 3.22 Å away), and lies 0.7 Å off the site, and one O atom has moved 2.4 Å off its site, and two O have formed a bond of 1.45 Å. At a charge of 0 the defect has the localised hole. 76% of its orbital is on one O, with 7% on another O, 4.9 Å away. The first O's 5 bonds to Sr, of 2.42 to 2.51 Å, lengthen by between 0.02 and 0.10 Å. Farther out, one Li at 3.06 Å moves most, by 0.68 Å.", "At a charge of +1 it or the atoms near it can rearrange, but the best such structure that was found misses being stable by 0.45 eV where it comes nearest: it has 4 O at 1.95 to 2.35 Å, where Ca had 6 O at 2.49 Å (of which 2 O are now 3.13 to 3.16 Å away), and lies 0.7 Å off the site, and one O atom has moved 2.4 Å off its site, and two O have formed a bond of 1.51 Å.", "These energies put the crystal 27 meV per atom above its competing phases of other formulas, which is within the functional's error, so it is taken as level with them, which narrows the chemical potentials' range or fixes them.", "At a charge of 0 the defect can capture an electron from the conduction-band bottom, which frees 3.89 eV. The atoms then move, by 3.2 amu^½ Å in mass-weighted distance, and give 0.76 eV to phonons, so the emission peaks at 3.13 eV. Of that relaxation, 0.43 eV is the correction for the cell's size, mostly for the ions' polarisation beyond it. The motion and its forces are only those within the cell. By the forces that set off that motion, the phonons' mean energy is 44 meV, and so the Huang–Rhys factor is 17. That makes the band 0.43 eV wide at half its height in the cold, and 0.52 eV at 300 K. The two states' parabolas cross 3.2 eV up, which is the classical barrier to capture without light. Any error in HSE06's gap passes into these energies. Stiff modes rule the phonons' mean energy, so the Huang–Rhys factor is a lower bound. In our tests in GaN, this method's emission peaks were 0.15 to 0.9 eV too low.", "The closed shell at a charge of +1 came out unstable beside a stable open one, from whose structure it wasn't started. So a lower form or spin of it may have been missed, and its energy and levels aren't settled. By this method a hole also traps itself in the perfect crystal, by 0.36 eV, so no more than the rest of its depth binds it to the defect.", "These numbers aren't settled, and are only for information. The charges that came out stable are +2, 0 and −1. With the Fermi level at the valence-band top, the formation energy came out at 1.97 eV at a charge of +1. Counted from the valence-band top, the runs put the level (+2/0) at 0.18 eV.", "O₂ is taken as no richer than at 1000 K and 1 bar, and all else is at 0 K. With the Fermi level less than 2.19 eV below the conduction-band bottom its energy is below zero, so it would form until it had pushed the Fermi level back.", "Only the nearest neighbours are listed, so longer bonds may be left out. HSE06 often makes so wide a gap too narrow, by a few tenths of an eV or, in the widest, by over 2 eV, so levels may lie further from one edge or both than is given, and one just inside the true gap may be missed. The edges' error also passes into the formation energies of charged states, and of those with a shallow or localised carrier."]}, "run_times": {"this_property": ["Our DFT code, r²SCAN single point (8 atoms, 80 k-points): 5 s on 4 vCPUs (AMD EPYC).", "Our DFT code, HSE06 single point with band energies, 2 runs (8 atoms, 54 k-points, bands at 1 k-point): 17 to 18 s each on 16 vCPUs (AMD EPYC).", "Our DFT code, r²SCAN single point with band energies (8 atoms, 128 k-points, bands at 4 k-points): 6 s on 4 vCPUs (AMD EPYC).", "Our DFT code, r²SCAN DFPT Γ-point phonons, permittivity and Born charges with their ground state (8 atoms, 80 k-points, further k-points of its own for the field's response): 9 s on 16 vCPUs (AMD EPYC).", "pydefect, finite-size charge corrections, 30 runs: 2 to 5 s each on 4 vCPUs, summing to 78 s.", "Its runs, timed or not, include those on the perfect crystal, and any on an element, but not those behind its hull of competing phases."]}}